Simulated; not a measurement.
{"formula": "Zr2AuGa", "space_group": "P4/mmm", "property": "plasma frequency and Fermi velocity", "method": {"name": "r²SCAN", "program": "The DFT code and BoltzTraP2 26.3.1", "known_error": "In our tests on 28 metals, its plasma frequencies missed the measured ones by 13% in the median and were mostly too high, most of all in the magnets Fe and FeSn, at 1.7 and 2.6 times the measured."}, "notes": ["BoltzTraP2 interpolated the bands from 252 irreducible k-points. The sums over the Fermi surface are at 300 K, without spin–orbit coupling. The plasma frequency is Drude's, unscreened. All electrons are taken to have one mean free path λ, which isn't calculated. Correlations that make electrons heavier are left out."], "structure": {"cell": {"a": 3.075, "c": 8.037}, "sites": [["Zr", "2g", 0, 0, 0.2557], ["Au", "1c", 0.5, 0.5, 0], ["Ga", "1d", 0.5, 0.5, 0.5]], "relaxed_in": "r²SCAN", "starting_structure": "a calculated one from the Alexandria database"}, "values": {"plasma_frequency_eV": 4.93, "rms_fermi_velocity_1e5_m_per_s": 4.51, "resistivity_times_mean_free_path_1e-16_ohm_m2": 10.1, "lowest_plasma_frequency_eV": 3.54, "highest_plasma_frequency_eV": 5.49, "resistivity_times_mean_free_path_along_best_axis_1e-16_ohm_m2": 7.82, "resistivity_times_mean_free_path_along_worst_axis_1e-16_ohm_m2": 25.0}, "ground_state": {"method": "r²SCAN", "program": "dft", "energy_above_hull_meV_per_atom": 85, "magnetic_order": "none"}, "notes_on_the_results": {"notes": ["The plasma frequency is 5.49 eV in the ab plane and 3.54 along c, with a root mean square of 4.93. On their own k-mesh, these sums have 0.87 states per eV and atom at the Fermi level.", "The resistivity times λ is 7.82 × 10⁻¹⁶ Ω m² in the ab plane and 25.0 along c, with a harmonic mean of 10.1."]}, "run_times": {"this_property": ["r²SCAN single point with band energies, 3 runs (4 atoms, 588 k-points): from 10 s (bands at 252 k-points) to 12 s (bands at 320 k-points) on 4 vCPUs (AMD EPYC), summing to 33 s.", "BoltzTraP2, band interpolation and Boltzmann transport, 2 runs (4 atoms, 4 bands): 10 s (105 irreducible k-points) and 12 s (252 irreducible k-points) on 4 vCPUs (AMD EPYC).", "Together these used 3.7 vCPU-minutes."]}}